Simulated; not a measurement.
{"formula": "Ag3HfF7", "space_group": "Cm", "property": "dielectric response", "method": {"name": "r²SCAN perturbation theory, at 0 K", "program": "dft"}, "notes": ["The indices and the reflectance, at normal incidence, hold well below the gap and above the vibrations, and the polarisability is by Clausius and Mossotti's relation. A single permittivity is a mean over directions, and the single index and the reflectance follow from the mean electronic permittivity. The principal indices are listed lowest first, and the birefringence is their spread.", "Tensors have x along a and y in the plane of a and b, and a Born tensor is that of the atom at its site's listed position, with a row for each direction of the field. An element's sites are numbered in the structure's order.", "The listed frequencies are harmonic, at Γ and transverse, with each degenerate set given once. Stability away from Γ wasn't calculated.", "The values leave out spin–orbit coupling.", "The remaining notes are on the crystal's structure and ground state.", "r²SCAN puts Cu's and Ag's filled d levels too high, so such a compound's gap is typically 1 to 2 eV too narrow, and can close."], "caution": "Some of these results are doubtful; see the notes after them.", "values": {"static_permittivity": null, "electronic_permittivity": 2.91, "ionic_permittivity": null, "refractive_index": 1.71, "principal_refractive_indices": [1.686, 1.71, 1.723], "birefringence": 0.037, "reflectance_below_the_gap": 0.068, "electronic_polarisability_Å3_per_formula_unit": 14.8, "static_permittivity_tensor": null, "electronic_permittivity_tensor": [[2.87, 0, -0.05], [0, 2.92, 0], [-0.05, 0, 2.94]], "born_charges_e": [{"site": "Ag1", "mean": 1.42, "tensor": [[1.65, 0, 0.1], [0, 1.41, 0], [0.05, 0, 1.18]]}, {"site": "Ag2", "mean": 1.4, "tensor": [[1.51, -0.02, 0.1], [0.03, 1.16, 0.21], [0.07, 0.27, 1.51]]}, {"site": "Hf", "mean": 4.65, "tensor": [[4.62, 0, -0.05], [0, 4.66, 0], [0.41, 0, 4.68]]}, {"site": "F1", "mean": -1.23, "tensor": [[-1.9, 0, 0.12], [0, -0.8, 0], [-0.21, 0, -0.97]]}, {"site": "F2", "mean": -1.27, "tensor": [[-1.45, 0, 0.44], [0, -1.15, 0], [0.4, 0, -1.21]]}, {"site": "F3", "mean": -1.24, "tensor": [[-1.54, 0, -0.22], [0, -0.79, 0], [-0.26, 0, -1.39]]}, {"site": "F4", "mean": -1.26, "tensor": [[-0.98, -0.03, -0.02], [-0.19, -1.36, 0.47], [-0.03, 0.53, -1.44]]}, {"site": "F5", "mean": -1.3, "tensor": [[-1.22, 0.06, -0.28], [0.04, -1.46, 0.48], [-0.24, 0.51, -1.22]]}], "infrared_active_frequencies_cm-1": [20, 45, 54, 64, 81, 91, 96, 102, 109, 114, 122, 145, 153, 158, 208, 211, 225, 251, 257, 268, 285, 335, 340, 355, 395, 402, 424, 433, 451, 555], "permittivity_that_each_adds": null, "other_optical_frequencies_cm-1": [], "highest_polar_longitudinal_frequency_cm-1": 559}, "structure": {"cell": {"a": 7.723, "b": 7.587, "c": 6.26, "beta": 119.99}, "sites": [["Ag", "2a", 0, 0, 0], ["Ag", "4b", 0.0086, 0.2142, 0.6043], ["Hf", "2a", 0.5547, 0, 0.1056], ["F", "2a", 0.3402, 0, 0.2049], ["F", "2a", 0.6288, 0, 0.8291], ["F", "2a", 0.8664, 0, 0.2779], ["F", "4b", 0.1432, 0.2883, 0.3343], ["F", "4b", 0.364, 0.1878, 0.8619]], "relaxed_in": "r²SCAN", "starting_structure": "a calculated one from the Alexandria database"}, "ground_state": {"method": "r²SCAN", "program": "dft", "energy_above_hull_meV_per_atom": 14, "magnetic_order": "none"}, "notes_on_the_results": {"notes": ["The static permittivity is too unsure to count as a result. A polar vibration, at 20 cm⁻¹, is too near zero to tell whether the crystal would distort, since for such a vibration a real frequency under 22 cm⁻¹ can't be told from an imaginary one. As calculated, the static permittivity would be 34.9 along b, and from 6.92 to 10.5 in the plane of a and c, with a mean of 17.4. The polar vibrations' mean frequency, weighted by what each adds and taken over inverse squares, is only roughly 25 cm⁻¹.", "The lowest optical vibration's kinetic energy is 48% Ag and 45% F, and the highest one's 100% F.", "In this method a strain lowers the structure's energy, so it is mechanically unstable, and these values are for it undistorted."], "on_the_method": {"known_error": "In our tests against measurements, in r²SCAN, electronic permittivities under 5, in transition metals' compounds, were typically 10% off (4 crystals)."}}, "run_times": {"this_property": ["r²SCAN DFPT Γ-point phonons, permittivity and Born charges with their ground state (11 atoms, 100 k-points, further k-points of its own for the field's response): 63 s on 16 vCPUs (AMD EPYC)."]}}